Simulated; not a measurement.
{"formula": "NaMgNiIO6", "space_group": "P312", "property": "magnetic ground state among collinear orders", "method": {"name": "r²SCAN", "program": "dft", "known_error": "On insulators without a U in our tests, it told rightly whether a magnet has a net moment or is an antiferromagnet in 124 of 135, missed measured ordered moments by 0.4 μB on average, and gave an order to 9 of 22 that really have none. Its competing phases and elements may have used any of our builds. Put on one zero, their energies agreed within 0.13 meV per atom in nine of ten, but about one magnetic run in fifty ended in another state."}, "notes": ["The moments are spins alone, and a site's is that within a sphere whose radius is about 0.4 of its atom's shortest bond.", "The values with spin–orbit coupling rest on a further run, with no atom moved and the spins started along c. All the others leave it out."], "caution": "Some of these results are doubtful; see the notes after them.", "values": {"magnetic_order": "antiferromagnetic", "kind_of_order_is_decided_in_this_method": true, "net_moment_μB_per_formula_unit": 0.0, "site_moments_μB": {"Ni": [1.68, -1.68], "O": [0.04, -0.04]}, "with_spin_orbit": {"sizes_of_spin_moments_μB": {"Ni": 1.68}}, "without_it_on_the_same_k_points": {"sizes_of_spin_moments_μB": {"Ni": 1.68}}, "list_of_orders": [{"order": "the ground state's order (spins opposed in 2/3 of the Ni–Ni pairs at 5.19 Å and half at 5.27 Å)", "energy_meV_per_magnetic_atom": -1.1}, {"order": "spins opposed in 2/3 of the Ni–Ni pairs at 5.19 Å and none at 5.27 Å", "energy_meV_per_magnetic_atom": -1.0}, {"order": "spins opposed in 2/3 of the Ni–Ni pairs at 5.19 Å and all at 5.27 Å", "energy_meV_per_magnetic_atom": -1.0}, {"order": "spins opposed in none of the Ni–Ni pairs at 5.19 Å and all at 5.27 Å", "energy_meV_per_magnetic_atom": -0.2}, {"order": "parallel spins", "energy_meV_per_magnetic_atom": 0}]}, "structure": {"cell": {"a": 5.195, "c": 5.269}, "sites": [["Na", "1a", 0, 0, 0], ["Mg", "1c", "1/3", "2/3", 0], ["Ni", "1f", "2/3", "1/3", 0.5], ["I", "1d", "1/3", "2/3", 0.5], ["O", "6l", 0.0315, 0.3929, 0.282]], "relaxed_in": "r²SCAN", "starting_structure": "a calculated one from the Materials Project"}, "ground_state": {"method": "r²SCAN", "program": "dft", "energy_above_hull_meV_per_atom": 143}, "notes_on_the_results": {"notes": ["By their coarse meshes of k-points, the list's energies can be several meV off.", "Another structure of this formula, one from the Materials Project in space group R3, lies 120 meV per atom below the crystal.", "Spins are opposed in 2/3 of the Ni–Ni pairs at 5.19 Å and in half at 5.27 Å.", "This is the lowest state found from six collinear starts. The list's distances and energies, per Ni, are from rougher runs with fewer k-points, on the structure relaxed from parallel spins. With the full k-points, and relaxed only where that promised a gain, this state lies 1.1 meV per Ni below parallel spins. Relaxing this order promised next to no gain, so its structure is the one to which the parallel start relaxed. The list leaves out the state without moments, which lies at +1870.", "Without a U, the gap in r²SCAN of a compound with moments on an open d shell can be several times too narrow."]}}